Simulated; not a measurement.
{"formula": "Rb4ZnSi2O7", "space_group": "P-1", "property": "spin–orbit splittings at the band edges", "method": {"name": "r²SCAN with spin–orbit coupling", "program": "dft", "known_error": "In our tests on 11 semiconductors with no atom heavier than tellurium, r²SCAN's split-off energies were typically 5% under the measured ones (in Carrier and Wei, arXiv:cond-mat/0403409), while its gaps are usually too narrow, and its spin splittings have had only one test against measurement (Sakano et al., arXiv:1205.3005)."}, "notes": ["The bands, and so the gap, were made self-consistent with spin–orbit coupling, with no atom moved.", "The crystal has an inversion, which with time reversal keeps every level twofold, so no band's spins are split.", "Coordinates of k are in the reciprocal axes of the conventional cell.", "The remaining notes are on the crystal's structure and ground state.", "The gap in r²SCAN is typically 20 to 30% too narrow, by our tests."], "structure": {"cell": {"a": 6.365, "b": 6.985, "c": 7.131, "alpha": 113.31, "beta": 101.37, "gamma": 106.73}, "sites": [["Rb", "2i", 0.1847, 0.4295, 0.7804], ["Rb", "2i", 0.4191, 0.9533, 0.7154], ["Zn", "1a", 0, 0, 0], ["Si", "2i", 0.2841, 0.4217, 0.2761], ["O", "1h", 0.5, 0.5, 0.5], ["O", "2i", 0.0345, 0.2641, 0.2753], ["O", "2i", 0.2891, 0.6444, 0.2596], ["O", "2i", 0.3177, 0.2325, 0.0676]], "relaxed_in": "r²SCAN", "starting_structure": "a calculated one from the Open Quantum Materials Database"}, "values": {"r²SCAN_gap_without_the_coupling_eV": 3.14, "r²SCAN_gap_with_the_coupling_eV": 3.14, "valence_top_at": "near k = (−0.25, 0.17, 0.42)", "conduction_bottom_at": "Γ", "valence_spin_splitting_meV": 0, "valence_spin_splitting_coefficient_α_eV_Å": 0, "conduction_spin_splitting_meV": 0, "conduction_spin_splitting_coefficient_α_eV_Å": 0}, "ground_state": {"method": "r²SCAN", "program": "dft", "energy_above_hull_meV_per_atom": 63, "magnetic_order": "none"}, "notes_on_the_results": {"notes": ["Without the coupling, neither edge is a threefold level that lies clear of the other bands, so no split-off energy is given."]}, "run_times": {"this_property": ["r²SCAN+SOC single point with band energies (14 atoms, 48 k-points, with a search for the band edges over many further k-points): 13 s on 16 vCPUs (Intel Xeon)."]}}